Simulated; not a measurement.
{"formula": "NaPO3", "space_group": "P-1", "property": "lattice thermal conductivity", "of": {"temperature_K": 600}, "method": {"name": "the phonons' Boltzmann equation with three-phonon, four-phonon and isotope scattering, and wave-like tunnelling between branches, on forces from r²SCAN", "program": "The DFT code, phono3py 4.13 and FourPhonon 1.3, with our own scripts for the force constants", "known_error": "In our tests near 300 K, some in PBEsol, crystals that were too anharmonic for this method or had imaginary modes came out at 0.3 to 4 times the measured value."}, "notes": ["The crystal is taken as perfectly ordered, and any mixing of its elements on one kind of site, as in a solid solution, would usually lower the conductivity, and greatly if their masses differ widely.", "An element's sites are numbered in the order in which the structure lists them.", "Wavevectors q are in the reciprocal axes of the conventional cell.", "The remaining notes are on the crystal's structure and ground state.", "The gap in r²SCAN is typically 20 to 30% too narrow, by our tests."], "caution": "Some of these results are doubtful; see the notes after them.", "values": {"conductivity_W_per_m_K": null}, "structure": {"cell": {"a": 7.017, "b": 7.066, "c": 7.832, "alpha": 93.61, "beta": 103.12, "gamma": 90.01}, "sites": [["Na", "2i", 0.0551, 0.2516, 0.2799], ["Na", "2i", 0.256, 0.4769, 0.0148], ["Na", "2i", 0.4215, 0.7434, 0.7017], ["P", "2i", 0.0405, 0.7369, 0.3187], ["P", "2i", 0.2806, 0.9461, 0.1162], ["P", "2i", 0.3792, 0.2644, 0.6784], ["O", "2i", 0.0431, 0.5623, 0.2016], ["O", "2i", 0.1271, 0.7334, 0.5099], ["O", "2i", 0.132, 0.9133, 0.2424], ["O", "2i", 0.1772, 0.1839, 0.7105], ["O", "2i", 0.2424, 0.8062, 0.962], ["O", "2i", 0.2755, 0.1541, 0.0956], ["O", "2i", 0.3658, 0.2694, 0.4873], ["O", "2i", 0.4415, 0.4381, 0.7968], ["O", "2i", 0.4893, 0.9124, 0.247]], "relaxed_in": "r²SCAN", "starting_structure": "a calculated one from the Materials Project"}, "ground_state": {"method": "r²SCAN", "program": "dft", "energy_above_hull_meV_per_atom": 0, "magnetic_order": "none"}, "notes_on_the_results": {"notes": ["The conductivity isn't settled, since the calculation gives its phonons a mean width of 10.7% of their frequencies, which is too wide for the method, whose limit is 8%. That width may be the method's error, since the crystal has stiff bonds, with phonons up to 1346 cm⁻¹, and where such bonds swing, as in a molecular ion, this method can overstate four-phonon scattering. Without four-phonon scattering, whose calculated rates are unsure once they are so high, the mean width would be 5.2%. The fitted force constants give no imaginary phonon.", "The solution itself came to 1.28 W/(m K), as a mean over directions. That and the figures below may be far off, and count as no values. In our tests, crystals that were too anharmonic mostly came out at 0.4 to 0.9 times their measured conductivities, but CuI at 4 times. The force constants were fitted to the forces in 142 randomly displaced supercells, with Born charges found by perturbation theory with r²SCAN.", "By direction, the solution came to 2.11 W/(m K) along a, 0.84 along b and 0.92 along c, and its principal values are 0.83, 0.88 and 2.11. The lowest lies 19° from b.", "The heat capacity is 2.85 MJ/(m³ K). In displacements as large as classical thermal motion's, the cubic forces are 20% of the harmonic ones. The strongest bonds set that figure, which says little of a loosely held atom. Over all the modes, most of which carry little heat, the phonons' widths are on average 10.7% of their frequencies, and would be 5.2% without four-phonon scattering. Four-phonon collisions make 38% of the scattering of those that carry the heat.", "Half of the heat is carried by phonons below 104 cm⁻¹, and nine tenths below 966, in a spectrum that reaches 1346 and whose widest gap runs from 754 to 857. Half is carried by free paths of over 0.97 nm, in modes that hold 2.7% of the heat capacity. Half is carried by phonons that are faster than 2.7 km/s, and half by those that live longer than 0.41 ps. These medians follow whichever modes still carry the heat, so more scattering can raise them. Those figures are of the mean over directions. In the worst one, half of the heat is carried by modes that hold 0.28% of the heat capacity, and the carriers' velocities have a median component that way of 2.2 km/s, and their lifetimes a median of 1.2 ps. In the best, those are 3.5%, 2.2 km/s and 0.34 ps.", "By frequency, in steps of 200 cm⁻¹ from zero, the shares of the heat are 58, 6, 15, 3, 11 and 5%, with 2% above 1200. By branch, counted from the lowest at each wavevector, the first 6 carry 15, 17, 10, 2, 2 and 2%, and the other 84 together 52%.", "These are the 8 modes with the largest shares of the heat on this mesh of 245 wavevectors, each with its number of equivalent wavevectors, its frequency, speed and lifetime, and their joint share: branch 2 at q = (0, 1/7, 0), ×2, 19 cm⁻¹, 2.9 km/s, 14 ps, 2.9%; branch 1 at q = (1/7, 0, 0), ×2, 21 cm⁻¹, 3.3 km/s, 9.0 ps, 2.6%; branch 3 at q = (0, 1/7, 0), ×2, 39 cm⁻¹, 5.5 km/s, 2.7 ps, 2.1%; branch 3 at q = (1/7, 0, 0), ×2, 48 cm⁻¹, 5.7 km/s, 2.4 ps, 2.1%; branch 1 at q = (0, 0, 1/5), ×2, 21 cm⁻¹, 2.5 km/s, 9.1 ps, 2.0%; branch 3 at q = (0, 0, 1/5), ×2, 44 cm⁻¹, 5.0 km/s, 1.9 ps, 1.7%; branch 2 at q = (1/7, 0, −1/5), ×2, 33 cm⁻¹, 3.5 km/s, 3.8 ps, 1.4%; branch 1 at q = (1/7, 0, −1/5), ×2, 26 cm⁻¹, 2.7 km/s, 5.1 ps, 1.2%. The modes nearest Γ also stand for the longer waves that the mesh misses, so their shares, and those of the lowest frequencies, depend on the mesh. The four-phonon rates are sampled at random, so the lifetime and share of a mode that is scattered mostly that way can be far off.", "It would be 43% higher without four-phonon scattering, the same with one isotope of each element, and the same by relaxation times. Tunnelling between modes gives 57% of it, or 0.72 W/(m K), which is left out of the shares of the heat above. Our own correction for the longest sound waves, which phono3py's mesh samples poorly, gives 5% of the conductivity. In grains of 100 nm, whose walls scatter every phonon, it is 1.25 W/(m K), or 98% as much. That includes 0.72 W/(m K) of tunnelling, which was calculated again with the walls' scattering added to the modes' widths. Of the heat in those grains, tunnelling aside, half is carried below 121 cm⁻¹ and nine tenths below 972, and the lowest three branches carry 40%. With tunnelling, the conductivity within such a grain is 2.08 W/(m K) along a, 0.81 along b and 0.90 along c. Tunnelling isn't calculated again for the mean values without four-phonon scattering and with one isotope of each element, but is held at 0.72 W/(m K).", "By the fitted force constants, the lowest optical mode at Γ is 58 cm⁻¹, with 72% of its kinetic energy on O (24% on O9 and 21% on O3) and 22% on P (12% on P1); and the lowest mode of the waves that double the cell, at q = (0, 0, 1/2), is 47 cm⁻¹, moving the atoms mostly along b, with 45% of its kinetic energy on O, 28% on P (12% on P2) and 27% on Na (10% on Na3). A mode can be low because its atoms are heavy, so these shares needn't show which atom is held most loosely.", "At 600 K its phonons are strongly damped. Heat then also shifts their frequencies, which is left out, and can change the value by a third or more. The widths and the four-phonon share may be too high, and the conductivity too low, since the crystal has stiff bonds, with phonons up to 1346 cm⁻¹, and where such bonds swing, as in a molecular ion, this method can overstate four-phonon scattering.", "A separate calculation of its harmonic spectrum, by frozen waves, found no imaginary mode at its own wavevectors."]}, "run_times": {"this_property": ["Drawing of randomly displaced supercells: 8 s on 4 vCPUs (AMD EPYC).", "r²SCAN single point, 146 runs: from 5 s (90 atoms, 4 k-points) to 49 s (150 atoms, 2×2×2 k-mesh) on 16 vCPUs, summing to 37 min.", "r²SCAN DFPT permittivity and Born charges with their ground state (30 atoms, 24 k-points, further k-points of its own for the field's response): 19 s on 16 vCPUs (AMD EPYC).", "phono3py and FourPhonon, phonon Boltzmann transport with three-phonon scattering and randomly sampled four-phonon processes, after a fit of force constants to given forces (30 atoms, 245 three-phonon q-points): 36 min on 32 vCPUs (AMD EPYC).", "Together these used 29 vCPU-hours."]}}